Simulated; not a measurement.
{"formula": "CuAgZn2", "space_group": "P4/mmm", "property": "electric field gradients and quadrupole couplings", "method": {"name": "r²SCAN", "program": "dft", "known_error": "In our tests on 74 crystals, 83 quadrupole couplings of various elements lay typically 10% from the measured ones, and within 25% four times in five, though small ones can be far off."}, "notes": ["The gradients are for atoms at rest. Vzz is the tensor's principal value of largest size. A coupling is the size of eQVzz/h, for the isotope's tabulated quadrupole moment Q (Stone, IAEA, INDC(NDS)-0833, 2021)."], "caution": "Some of these results are doubtful; see the notes after them.", "structure": {"cell": {"a": 3.979, "c": 3.547}, "sites": [["Cu", "1a", 0, 0, 0], ["Ag", "1c", 0.5, 0.5, 0], ["Zn", "2e", 0, 0.5, 0.5]], "relaxed_in": "r²SCAN", "starting_structure": "a calculated one from the Alexandria database"}, "values": {"sites": {"Cu": {"Vzz_1e21_V_per_m2": 1.4, "asymmetry": 0.0, "Vzz_axis": "along c", "isotope": "63Cu", "quadrupole_coupling_size_MHz": 7.42, "highest_NQR_line_MHz": 3.71}, "Ag": {"Vzz_1e21_V_per_m2": 3.33, "asymmetry": 0.0}, "Zn": {"Vzz_1e21_V_per_m2": 0.16, "asymmetry": 0.5, "isotope": "67Zn", "quadrupole_coupling_size_MHz": 0.473, "highest_NQR_line_MHz": 0.136}}}, "ground_state": {"method": "r²SCAN", "program": "dft", "energy_above_hull_meV_per_atom": 67, "magnetic_order": "none"}, "notes_on_the_results": {"notes": ["By Löwdin's projections, Cu's d orbitals hold 9.83 electrons, and dxy + dx²−y² − (dxz + dyz)/2 − dz² is +0.01, with z along the axis of Vzz. These counts move charge from anions to cations, so they compare only between sites with like neighbours, and to about 0.03 electron. A positive imbalance makes Vzz more positive, but uneven p orbitals, which aren't counted, often outweigh it.", "At Ag and Zn, a coarser mesh of k-points may change the gradient by up to a quarter, or by 0.04 × 10²¹ V/m² where it is small.", "The remaining notes are on the crystal's structure and ground state.", "Another structure of this formula, one from Alexandria in space group P4/mmm too but with its atoms arranged differently, lies 43 meV per atom below the crystal."]}, "run_times": {"this_property": ["r²SCAN single point with electric field gradients (4 atoms, 17,248 k-points): 8 s on 16 vCPUs (AMD EPYC).", "r²SCAN single point with electric field gradients (4 atoms, 7,168 k-points): 39 s on 4 vCPUs (Intel Xeon).", "r²SCAN single point (4 atoms, 3,718 k-points): 27 s on 4 vCPUs (Intel Xeon).", "Together these used 6.5 vCPU-minutes."]}}